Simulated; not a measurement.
{"formula": "LaFe2Al", "space_group": "R3m", "property": "relaxed structure and formation energy", "method": {"name": "r²SCAN", "program": "dft", "known_error": "On magnetic metals in our tests, it missed measured formation enthalpies by 0.08 eV per atom and volumes by 2% on average. Its competing phases and elements may have used any of our builds. Put on one zero, their energies agreed within 0.13 meV per atom in nine of ten, but about one magnetic run in fifty ended in another state."}, "notes": ["A learned potential took the relaxation's first steps, and DFT finished it. No distortion of lower symmetry was looked for, except any that an order of spins or orbitals brings, so the crystal may be unstable against one.", "The hull is built from a list of measured and predicted phases of these elements, in the same method. Most of those were relaxed by a learned potential and then loosely by DFT, which in a few left the potential's cell as it was.", "In our tests the cohesive energies of 22 transition metals missed by 0.4 eV per atom on average, and a compound carries its elements' errors in proportion.", "The states at the Fermi level are averaged over about 0.1 eV.", "A label such as Fe1 counts that element's sites, in the structure's order.", "The formation energy is relative to double hcp La, ferromagnetic bcc Fe and fcc Al.", "r²SCAN puts the magnetic metals Cr, Fe and Co too low in energy beside many of their compounds, so one that has been made can seem unstable, most of all where that element is among its competing phases. In our tests, the formation energies of CoSb, Co₂P, Zr₂Co, HfCo₂, FeGe, FeSi and Cr₃Si lay about 0.1 to 0.2 eV per atom above measured ones, but those of Pt's alloys with Cr or Fe (CrPt₃, FePt, FePt₃ and Fe₃Pt) lay about as far below.", "r²SCAN can give a metal moments that are too large, or that the real one lacks, and can choose the wrong order."], "structure": {"cell": {"a": 4.195, "c": 16.224}, "sites": [["La", "3a", 0, 0, 0], ["Fe", "3a", 0, 0, 0.1989], ["Fe", "3a", 0, 0, 0.5172], ["Al", "3a", 0, 0, 0.8095]], "relaxed_in": "r²SCAN", "before_relaxation": {"source": "a calculated one from the Alexandria database", "space_group": "R3m", "cell": {"a": 4.023, "c": 16.459}, "sites": [["La", "3a", 0, 0, 0], ["Fe", "3a", 0, 0, 0.2051], ["Fe", "3a", 0, 0, 0.5266], ["Al", "3a", 0, 0, 0.808]]}}, "values": {"formation_energy_eV_per_atom": -0.022, "energy_above_hull_meV_per_atom": 211, "cohesive_energy_eV_per_atom": 4.23, "band_gap_eV": 0.0, "states_at_fermi_level_per_eV_per_atom": 0.51, "unenhanced_sommerfeld_coefficient_mJ_per_K2_per_mol_of_atoms": 1.21, "density_g_per_cm3": 5.59, "volume_Å3_per_atom": 20.6, "magnetic_order": "ferromagnetic", "kind_of_order_is_decided_in_this_method": true, "net_moment_μB_per_formula_unit": 4.12, "dimensions_of_bonding": 3, "is_polar": true, "nearest_neighbours_Å": {"Fe–Fe": 2.43, "Fe–Al": 2.51, "La–Al": 3.09}, "neighbours": {"La": "4 Al (1 at 3.09 and 3 at 3.35 Å) and 7 Fe (1 at 3.23, 3 at 3.26 and 3 at 3.43 Å)", "Fe1": "3 Fe at 2.43 Å, 3 Al at 2.59 Å and 4 La (1 at 3.23 and 3 at 3.26 Å)", "Fe2": "3 Fe at 2.43 Å, 3 Al at 2.51 Å and 3 La at 3.43 Å", "Al": "6 Fe (3 at 2.51 and 3 at 2.59 Å) and 4 La (1 at 3.09 and 3 at 3.35 Å)"}, "lowest_mixture_of_other_formulas": [{"formula": "LaAl", "space_group": "Cmcm", "share_of_atoms": 0.5, "formation_energy_eV_per_atom": -0.466, "structure_is_from": "the Materials Project"}, {"formula": "Fe", "share_of_atoms": 0.5}], "energy_above_that_mixture_meV_per_atom": 211}, "notes_on_the_results": {"notes": ["Another structure of this formula, one from Alexandria in space group Pmma, lies 142 meV per atom below the crystal. That structure has a formation energy of −0.163 eV per atom and 19.1 Å³ per atom, and is listed with 8 atoms in its primitive cell. On its own mesh of k-points, that structure's gap is zero in r²SCAN."]}, "run_times": {"relaxation_and_ground_state": ["The learned potential PET-OMat, first guess at the structure, which DFT may not use (4 atoms): 10 s on 4 vCPUs (AMD EPYC).", "r²SCAN single point, 10 runs: from 11 s (4 atoms, 675 k-points, light settings) to 34 s (8 atoms, 392 k-points, spin-polarised, light settings) on 4 vCPUs (Intel Xeon), summing to 3.6 min.", "r²SCAN single point, 7 runs (spin-polarised): from 7 s (8 atoms, 350 k-points, light settings) to 98 s (16 atoms, 256 k-points, light settings) on 16 vCPUs, summing to 4.1 min.", "r²SCAN relaxation, 4 runs (spin-polarised): from 20 s (4 atoms, 675 k-points, 7 steps) to 33 s (8 atoms, 338 k-points, 5 steps) on 16 vCPUs, summing to 1.8 min.", "r²SCAN relaxation (4 atoms, 500 k-points, spin-polarised, 6 steps): 40 s on 4 vCPUs (Intel Xeon).", "r²SCAN single point with band energies (4 atoms, 2,704 k-points, bands at 264 k-points, spin-polarised): 29 s on 16 vCPUs (Intel Xeon).", "Together these used 2.0 vCPU-hours."]}}